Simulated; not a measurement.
{"formula": "Bi3O3(AsO4)", "space_group": "R3m", "property": "refractive index and optical absorption", "method": {"name": "r²SCAN by independent particles, moved to HSE06's gap, without excitons, local fields, phonons or spin–orbit coupling", "program": "dft", "known_error": "In our tests on 54 crystals with direct gaps over 1.2 eV, it missed the refractive index measured below the gap by 3% on average, while Abbe numbers were about a quarter too high, and absorption near the edge was often only half the measured."}, "notes": ["If p, d or f levels of Bi form a band edge, spin–orbit coupling mixes them, which can brighten a weak or forbidden transition, though not one that parity forbids.", "The onsets share the error of HSE06's gap. In our tests on 56 compounds of Tl, Pb or Bi, HSE06 without spin–orbit coupling missed the measured gap by 0.5 eV on average, and was usually too wide.", "Coordinates of k are in the reciprocal axes of the conventional cell.", "The remaining notes are on the crystal's structure and ground state.", "With spin–orbit coupling a gap in r²SCAN is usually too narrow, so it needn't be nearer the real one than the gap without."], "caution": "Some of these results are doubtful; see the notes after them.", "structure": {"cell": {"a": 7.977, "c": 9.29}, "sites": [["Bi", "9b", 0.1563, 0.8437, 0], ["As", "3a", 0, 0, 0.6456], ["O", "3a", 0, 0, 0.8309], ["O", "9b", 0.2083, 0.7917, 0.7457], ["O", "9b", 0.2177, 0.7823, 0.2473]], "relaxed_in": "r²SCAN", "starting_structure": "a calculated one, made by putting other elements into a structure from the Materials Project or the Crystallography Open Database and relaxing it with the learned potential PET-OMat"}, "values": {"refractive_index_at_long_wavelengths": 2.19, "electronic_permittivity": 4.79, "refractive_index_at_589_nm": 2.27, "refractive_index_at_589_nm_by_polarisation": {"across c": 2.24, "along c": 2.33}, "birefringence_at_long_wavelengths": 0.075, "birefringence_at_589_nm": 0.09, "abbe_number": 19, "onset_of_direct_absorption_at_1_per_μm_eV": 3.53, "onset_above_band_gap_eV": 0.13, "onset_of_direct_absorption_at_10_per_μm_eV": 4.14, "direct_absorption_at_589_nm_per_μm": 0, "efficiency_of_an_ideal_solar_cell_0.5_μm_thick_by_direct_absorption_percent": 1.2}, "ground_state": {"method": "r²SCAN", "program": "dft", "energy_above_hull_meV_per_atom": 57, "magnetic_order": "none"}, "notes_on_the_results": {"notes": ["Every transition is moved up by 0.69 eV, which makes the least direct gap 3.40 eV, as in HSE06. That is also its band gap.", "The transition across r²SCAN's least direct gap, at the zone-boundary point k = (0.5, 0, 0.5), is weak: its Kane energy 2|p|²/m is 0.02 eV, as a mean over polarisations (0.02 across c and 0.00 along c). The first transition at that point whose mean Kane energy is 1 eV or more lies 1.38 eV higher.", "The polarisations' onsets lie close together: their spread, from where one reaches 1 per μm to where all do, is 0.01 eV.", "Up to 10 eV, the mean ε₂, smoothed, has peaks of 6.7 at 6.1 eV and 6.5 at 7.5 eV.", "Spin–orbit coupling, which is left out, narrows the least direct gap by 0.21 eV, and may move the onsets by as much. A solar cell's efficiency could be far from this one.", "The remaining notes are on the crystal's structure and ground state.", "Without spin–orbit coupling, a wide gap in r²SCAN of an oxide of Bi is typically within about 10% of the measured edge of absorption."]}, "run_times": {"this_property": ["HSE06 single point with band energies (11 atoms, 54 k-points, bands at 3 k-points): 21 s on 16 vCPUs (AMD EPYC).", "r²SCAN single point with independent-particle optics, 2 runs (11 atoms, 108 k-points): 14 s (1 k-point for the optics, 19 empty bands) and 6.9 min (36 empty bands) on 4 vCPUs (AMD EPYC).", "Together these used 34 vCPU-minutes."]}}